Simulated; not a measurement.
{"formula": "La4CoPd", "space_group": "C2/c", "property": "electric field gradients and quadrupole couplings", "method": {"name": "r²SCAN", "program": "our DFT code", "known_error": "In our tests on 74 crystals, none a known magnet or with a U, 83 quadrupole couplings lay typically 10% from the measured ones, but small ones can be far off, and in four salts with nearly degenerate d orbitals Fe's Mössbauer splittings were mostly 1.6 to 3 times too large."}, "notes": ["The gradients are for atoms at rest. Vzz is the tensor's principal value of largest size. A coupling is the size of eQVzz/h, for the isotope's tabulated quadrupole moment Q (Stone, IAEA, INDC(NDS)-0833, 2021). A site's number counts its element's sites in the structure's order.", "The gradient at Pd is what is left of large parts that cancel. In our repeats of gradients over 0.3 × 10²¹ V/m² that passed our other checks, our DFT code's and VASP's sizes differed by over a quarter at 3 of 36 sites of Pd and 12 of 55 of Pt.", "The gradients are those of the magnetic state, whose order, uneven filling of the orbitals or slight distortion can give a site a gradient or an asymmetry that the structure's symmetry forbids. Where it makes a site's atoms differ, the largest is given. An NQR line leaves out the hyperfine field of that order, which would split it.", "The remaining notes are on the crystal's structure and ground state.", "r²SCAN puts the magnetic metals Cr, Fe and Co too low in energy beside many of their compounds, so one that has been made can seem unstable, most of all where that element is among its competing phases.", "r²SCAN can give a metal moments that are too large, or that the real one lacks, and can choose the wrong order."], "caution": "Some of these results are doubtful; see the notes after them.", "values": {"sites": {"La1": {"Vzz_1e21_V_per_m2": -8.58, "asymmetry": 0.16, "isotope": "139La", "quadrupole_coupling_size_MHz": 42.7, "highest_NQR_line_MHz": 9.13}, "La2": {"Vzz_1e21_V_per_m2": -5.54, "asymmetry": 0.9, "isotope": "139La", "quadrupole_coupling_size_MHz": 27.6, "highest_NQR_line_MHz": 5.4}, "Co": {"Vzz_1e21_V_per_m2": -7.1, "asymmetry": 0.2, "Vzz_axis": "at 74° to its shortest bond (to La)", "isotope": "59Co", "quadrupole_coupling_size_MHz": 72.1, "highest_NQR_line_MHz": 15.4}, "Pd": {"Vzz_1e21_V_per_m2": 12.5, "asymmetry": 0.66, "isotope": "105Pd", "quadrupole_coupling_size_MHz": 199, "highest_NQR_line_MHz": 55.7}}}, "structure": {"cell": {"a": 8.7, "b": 12.485, "c": 6.479, "beta": 102.47}, "sites": [["La", "8f", 0.1012, 0.1616, 0.0209], ["La", "8f", 0.1878, 0.4161, 0.4388], ["Co", "4e", 0, 0.999, 0.25], ["Pd", "4e", 0, 0.6235, 0.25]], "relaxed_in": "r²SCAN", "starting_structure": "a calculated one from the Alexandria database"}, "ground_state": {"method": "r²SCAN", "program": "our DFT code", "energy_above_hull_meV_per_atom": 51, "magnetic_order": "ferromagnetic"}, "notes_on_the_results": {"notes": ["By Löwdin's projections, Co's d orbitals hold 7.90 electrons, and dxy + dx²−y² − (dxz + dyz)/2 − dz² is −0.03, with z along the axis of Vzz. These counts move charge from anions to cations, so they compare only between sites with like neighbours, and to about 0.03 electron. A positive imbalance makes Vzz more positive, but uneven p orbitals, which aren't counted, often outweigh it.", "At La1, La2 and Pd, a coarser mesh of k-points may change the gradient by up to a quarter, or by 0.04 × 10²¹ V/m² where it is small.", "Where the asymmetry is near 1, Vzz's sign and axis say little."]}, "run_times": {"this_property": ["Our DFT code, r²SCAN single point with electric field gradients, 2 runs (12 atoms, spin-polarised): 2.0 min (270 k-points) and 3.9 min (576 k-points) on 16 vCPUs (AMD EPYC).", "Our DFT code, r²SCAN single point (12 atoms, 288 k-points, spin-polarised): 2.8 min on 16 vCPUs (AMD EPYC).", "Together these used 2.3 vCPU-hours."]}}